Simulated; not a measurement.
{"formula": "NiO2", "space_group": "P6_3mc", "property": "large polarons", "method": {"name": "r²SCAN+U+rVV10 (U = 2.4 eV on Ni), by Fröhlich's model and Feynman's solution of it, from the band masses, the Born charges and the vibrations at Γ, with the response to a field in r²SCAN+U (U = 2.4 eV on Ni)", "program": "dft", "known_error": "In our tests on six simple semiconductors and halides, the electrons' coupling lay within 20% of the value that follows from measurements in five (listed by Devreese, arXiv:cond-mat/0004497) and was half of it in CuCl (whose measured phonon we took from memory), and holes, edges of d or f bands and compounds of Pb, Bi or Po weren't tested."}, "notes": ["Masses are in electron masses, at the polar phonons' energy from each band edge, and α is the Fröhlich coupling. The model leaves out short-range forces, which can trap a carrier whatever its α.", "Here k is in the reciprocal vectors of the cell that is given.", "The remaining notes are on the crystal's structure and ground state.", "In a compound of low-spin Fe, Co or Ni without moments, the gap in r²SCAN+U+rVV10 can be too wide as well as too narrow."], "caution": "Some of these results are doubtful; see the notes after them.", "values": {"electron_frohlich_coupling": 0.265, "electron_polaron_binding_meV": 22, "electron_polaron_mass_m_e": 0.9, "hole_frohlich_coupling": 0.587, "hole_polaron_binding_meV": 50, "hole_polaron_mass_m_e": 4.3, "mean_longitudinal_polar_phonon_meV": 85}, "structure": {"cell": {"a": 2.77, "c": 8.703}, "sites": [["Ni", "2b", "1/3", "2/3", 0], ["O", "2a", 0, 0, 0.1085], ["O", "2b", "1/3", "2/3", 0.3916]], "relaxed_in": "r²SCAN+U+rVV10 (U = 2.4 eV on Ni)", "starting_structure": "a calculated one from the Alexandria database"}, "ground_state": {"method": "r²SCAN+U+rVV10", "program": "dft", "energy_above_hull_meV_per_atom": 155, "magnetic_order": "none"}, "notes_on_the_results": {"notes": ["ε∞ is 9.70 and ε₀ is 12.6, and 1/ε∞ − 1/ε₀, as a mean over directions, is 0.0222. The longitudinal polar modes that screen most lie at about 84 meV.", "Electrons, at a point near k = (0.28, 0, 0): the conductivity mass is 0.86, and α uses ⟨√m⟩² = 0.89. Summed over the polar modes, α is 0.26, and with a mean phonon of 84 meV the length √(ħ/2mω) is 7.1 Å. The polaron is bound by 22.4 meV, and its mass is 0.90.", "Holes, at a point near k = (0.11, 0.07, 0): the conductivity mass is 3.8, and α uses ⟨√m⟩² = 4.4. Summed over the polar modes, α is 0.59, and with a mean phonon of 85 meV the length √(ħ/2mω) is 3.2 Å. The polaron is bound by 50.0 meV, and its mass is 4.3. With the band's anisotropy, the coupling is taken to add to the polaron's mass as α = 0.70 would in a round band. By direction and band, the masses run from about 1.9 to 10 or more, so one mass stands for them only roughly. So heavy a carrier, with so short a length, may really be a small polaron, which this model doesn't describe."]}, "run_times": {"this_property": ["r²SCAN+U+rVV10 finite-difference Γ-point phonons with their ground state (6 atoms, 300 k-points): 10 s on 16 vCPUs (AMD EPYC).", "r²SCAN+U DFPT permittivity and Born charges with their ground state (6 atoms, 300 k-points, further k-points of its own for the field's response): 37 s on 4 vCPUs (AMD EPYC).", "r²SCAN+U+rVV10 single point with band energies, 4 runs (6 atoms, 845 k-points): from 6 s (bands at 1 k-point) to 10 s (bands at 197 k-points) on 4 vCPUs (AMD EPYC), summing to 30 s.", "Together these used 7.1 vCPU-minutes."]}}